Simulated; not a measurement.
{"formula": "HfTiF6", "space_group": "R-3m", "property": "band gap and magnetic moments under pressure", "method": {"name": "r²SCAN+U (U = 1.4 eV on Ti), from cells of slightly less and more volume with the shape and atoms relaxed, at 0 K", "program": "dft", "known_error": "In our tests of r²SCAN on nine mostly stiff crystals without moments, the gap's dE/d ln V was on average 1.0 eV from the measured one and its dE/dP 7 meV per GPa, though a soft crystal's error per GPa can be many times that, and those tests say nothing of a magnet's slopes."}, "notes": ["The slopes leave out spin–orbit coupling, which can change them.", "The remaining notes are on the crystal's structure and ground state.", "In our tests on five chlorides and bromides, the gap in r²SCAN with a U was up to 1.5 eV too narrow. We have tested no fluoride, whose gap may be several eV too narrow.", "r²SCAN+U can choose the wrong magnetic order, or give one to a crystal that really has none.", "With a U, an order of the d orbitals can distort a crystal far more than it really does."], "caution": "Some of these results are doubtful; see the notes after them.", "values": {"gap_slope_with_pressure_meV_per_GPa": null, "gap_slope_with_log_volume_eV": null, "least_direct_gap_slope_with_log_volume_eV": null, "log_moment_slope_with_log_volume": null, "hydrostatic_bulk_modulus_GPa": null}, "structure": {"cell": {"a": 5.86, "c": 14.165}, "sites": [["Hf", "3a", 0, 0, 0], ["Ti", "3b", 0, 0, 0.5], ["F", "18h", 0.1611, 0.8389, 0.0815]], "relaxed_in": "r²SCAN+U (U = 1.4 eV on Ti)", "starting_structure": "a calculated one from the Materials Cloud three-dimensional crystals database, as copied in the data set Massive Atomic Diversity"}, "ground_state": {"method": "r²SCAN+U", "program": "dft", "energy_above_hull_meV_per_atom": 33, "band_gap_eV": 1.89, "band_gap_with_spin_orbit_eV": 1.88, "magnetic_order": "antiferromagnetic"}, "notes_on_the_results": {"notes": ["Under pressure the cell's shape doesn't follow smoothly, so the numbers that follow may be far off, and don't count as results. With 2% less and more volume (steps of 0.02 in ln V), and the shape and atoms relaxed, in the same magnetic order, the pressure changes by +1.59 and −1.44 GPa, which is a bulk modulus of 75.9 GPa. Each 1% of volume changes a by 0.29% and c by 0.43%. The r²SCAN+U gap changes by −102 meV when squeezed and by +94 meV when stretched, so dE/d ln V is 4.89 eV and dE/dP is −64.5 meV per GPa. The least direct gap changes by −83 meV when squeezed and by +83 meV when stretched, so its dE/d ln V is 4.14 eV and its dE/dP is −54.6 meV per GPa. The integral of the spin density's size, which is 0.25 μB per atom, changes by −0.31% when squeezed and by +0.28% when stretched, so d ln m/d ln V is 0.15.", "Its elastic constants didn't settle whether the structure is mechanically stable, and these results are for it with its symmetry kept.", "The remaining notes are on the crystal's structure and ground state.", "The crystal's structure is within 0.1 Å of space group Fm-3m.", "The crystal's relaxation began in space group Fm-3m with 8 atoms in the primitive cell, and didn't keep that symmetry."]}, "run_times": {"this_property": ["r²SCAN+U relaxation in a fixed cell, 9 runs (16 atoms, 160 k-points, spin-polarised): from 27 s (2 steps) to 2.7 min (3 steps) on 16 vCPUs, summing to 8.2 min.", "r²SCAN+U single point with band energies, 3 runs (16 atoms, 160 k-points, spin-polarised): from 20 s (bands at 42 k-points) to 25 s (bands at 40 k-points) on 16 vCPUs (AMD EPYC), summing to 69 s.", "Together these used 2.5 vCPU-hours."]}}